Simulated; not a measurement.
{"formula": "HfZr2Pd4P4", "space_group": "Pm", "property": "electric field gradients and quadrupole couplings", "method": {"name": "r²SCAN", "program": "dft", "known_error": "In our tests on 74 crystals, 83 quadrupole couplings of various elements lay typically 10% from the measured ones, and within 25% four times in five, though small ones can be far off."}, "notes": ["The gradients are for atoms at rest. Vzz is the tensor's principal value of largest size. A coupling is the size of eQVzz/h, for the isotope's tabulated quadrupole moment Q (Stone, IAEA, INDC(NDS)-0833, 2021). A site's number counts its element's sites in the structure's order.", "Spin–orbit coupling is left out, which can move the gradients at and beside Hf. In our tests it moved some heavy elements' by next to nothing, and Bi's in Bi₂Se₃ by over half."], "caution": "Some of these results are doubtful; see the notes after them.", "structure": {"cell": {"a": 6.524, "b": 3.799, "c": 7.456, "beta": 90.37}, "sites": [["Hf", "1a", 0, 0, 0], ["Zr", "1b", 0.0694, 0.5, 0.3691], ["Zr", "1b", 0.5665, 0.5, 0.5168], ["Pd", "1a", 0.3867, 0, 0.2393], ["Pd", "1a", 0.891, 0, 0.6284], ["Pd", "1b", 0.1784, 0.5, 0.7506], ["Pd", "1b", 0.6811, 0.5, 0.1219], ["P", "1a", 0.2874, 0, 0.5591], ["P", "1a", 0.7795, 0, 0.3122], ["P", "1b", 0.2778, 0.5, 0.0614], ["P", "1b", 0.7731, 0.5, 0.8133]], "relaxed_in": "r²SCAN", "starting_structure": "a calculated one from the Open Quantum Materials Database"}, "values": {"sites": {"Hf": {"Vzz_1e21_V_per_m2": 11.6, "asymmetry": 0.72, "Vzz_axis": "at 55° to its shortest bond (to P)", "isotope": "177Hf", "quadrupole_coupling_size_MHz": 948, "highest_NQR_line_MHz": 192}, "Zr1": {"Vzz_1e21_V_per_m2": -2.81, "asymmetry": 0.19, "isotope": "91Zr", "quadrupole_coupling_size_MHz": 11.9, "highest_NQR_line_MHz": 3.56}, "Zr2": {"Vzz_1e21_V_per_m2": -2.71, "asymmetry": 0.17, "isotope": "91Zr", "quadrupole_coupling_size_MHz": 11.5, "highest_NQR_line_MHz": 3.43}, "Pd1": {"Vzz_1e21_V_per_m2": null}, "Pd2": {"Vzz_1e21_V_per_m2": null}, "Pd3": {"Vzz_1e21_V_per_m2": null}, "Pd4": {"Vzz_1e21_V_per_m2": null}, "P1": {"Vzz_1e21_V_per_m2": 5.65, "asymmetry": 0.21}, "P2": {"Vzz_1e21_V_per_m2": 2.91, "asymmetry": 0.09}, "P3": {"Vzz_1e21_V_per_m2": 1.48, "asymmetry": 0.41}, "P4": {"Vzz_1e21_V_per_m2": -6.18, "asymmetry": 0.72}}}, "ground_state": {"method": "r²SCAN", "program": "dft", "energy_above_hull_meV_per_atom": 11, "magnetic_order": "none"}, "notes_on_the_results": {"notes": ["In 10²¹ V/m², Vzz comes out as −2.44 (asymmetry 1.00) at Pd1, +3.88 (asymmetry 0.17) at Pd2, −5.15 (asymmetry 0.14) at Pd3 and −4.8 (asymmetry 0.23) at Pd4. That isn't given as a value, since it's what is left of large parts that cancel, on which our codes have disagreed.", "At Zr1, Zr2, P1, P2, P3 and P4, a coarser mesh of k-points may change the gradient by up to a quarter, or by 0.04 × 10²¹ V/m² where it is small.", "Where the asymmetry is near 1, Vzz's sign and axis say little."]}, "run_times": {"this_property": ["r²SCAN single point with electric field gradients, 2 runs (11 atoms): 28 s (480 k-points) and 43 s (1,008 k-points) on 16 vCPUs (AMD EPYC)."]}}